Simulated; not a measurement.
{"formula": "ScPtAs", "space_group": "F-43m", "property": "Bader charges", "method": {"name": "r²SCAN, with Bader's analysis of the density", "program": "our DFT code", "known_error": "In our tests on over 100 crystals, our DFT code's and VASP's mean charges of an element differed by 0.01 e in the median, and by about 0.3 e at most, in perchlorates, where our DFT code's match a calculation with all the electrons."}, "notes": ["A Bader charge is not an oxidation state: in a salt it's usually smaller, and in an alloy it also counts how the atoms share the space.", "Our own script averages the atoms' charges, and gives any maximum of the density on a bond between two like atoms of a non-metal or metalloid to those atoms.", "Electrons between the atoms, as in an electride, count as an atom's unless the density has a maximum there.", "The values leave out spin–orbit coupling."], "caution": "The crystal's structure or ground state is in some doubt; see the notes after the results.", "values": {"mean_charges_e": {"Sc": 1.66, "Pt": -1.23, "As": -0.43}, "mean_basin_volumes_Å3": {"Sc": 10.8, "Pt": 24.3, "As": 22.5}}, "structure": {"cell": {"a": 6.131}, "sites": [["Sc", "4a", 0, 0, 0], ["Pt", "4c", 0.25, 0.25, 0.25], ["As", "4b", 0.5, 0.5, 0.5]], "relaxed_in": "r²SCAN", "starting_structure": "a calculated one from the Alexandria database"}, "ground_state": {"method": "r²SCAN", "program": "our DFT code", "energy_above_hull_meV_per_atom": 16, "magnetic_order": "none"}, "notes_on_the_results": {"notes": ["The remaining notes are on the crystal's structure and ground state.", "Learned potentials relaxed some other structures of this formula and put them higher, and DFT didn't calculate them, so one may still be lower.", "The ground state's bands, in r²SCAN, touch or overlap only slightly, and that functional can close a real gap."]}, "run_times": {"this_property": ["Our DFT code, r²SCAN single point with Bader charges (3 atoms, 15×15×15 k-mesh): 10 s on 4 vCPUs (AMD EPYC)."]}}